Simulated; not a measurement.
{"series": "Hf(CH3O)(MeCp)2(CH2)* (MeCp is methylcyclopentadienyl, C6H7), on the clean faces of conductors", "what_changes": "the face", "about": "These values are gathered from the members' own records, and the series may have further members that aren't given here. A pair of members is compared in the methods that have both. The methods disagree on it if two put it in opposite orders, each by more than any stated margin, and it's otherwise too close to tell if one is within that margin. Signs are counted likewise. A percentage is null where the mean size is within the margin. Agreement between methods doesn't show that they're right.", "quantities": [{"quantity": "the energy of Hf(solid) + 14 CH4(g) + H2O(g) → Hf(CH3O)(MeCp)2(CH2)* + 19.5 H2(g), in eV", "methods_and_checks": ["Plane-wave PAW DFT. rev-vdW-DF2 made the structures and vibrations, from starts that learned potentials proposed, and r²SCAN+rVV10, optB88-vdW and RPBE are single points on those structures. optB88-vdW is close kin to rev-vdW-DF2, so their agreement shows little, and RPBE has no dispersion, so it binds large fragments too weakly. A star marks what is adsorbed. Each fragment is alone in its cell on a clean face, where a film that grows is crowded and rough. Energies are electronic, with no zero-point energy unless they say so. Against 9 binding energies of H, O and small molecules on Ru, Rh and Ir, derived from measurements, the mean absolute error was 0.33 eV (29% of the mean size) in rev-vdW-DF2, 0.49 (43%) in r²SCAN+rVV10, 0.33 (29%) in optB88-vdW and 0.29 (25%) in RPBE. In rev-vdW-DF2, all of them were too strong. RPBE's error is mostly that of NH₃ and two alkanes, which it binds too weakly or not at all. In rev-vdW-DF2, 7 differences between them of over 0.2 eV (0.61 on average) were 25% off, and 100% had the right sign. So rev-vdW-DF2 missed our pass mark (0.2 eV and 25%, with differences under 50% off and 85% right in sign). Trends between faces are barely tested. No measured case had a halogen, a precursor or a large ligand, or was on Mo or a compound. In all 26 whole reactions that were checked against tabulated enthalpies (of metal halides, carbonyls and RuO₄), all four methods put the way from the gaseous precursor to the film too far uphill, by a mean 1.6 to 1.9 eV a molecule (47% to 57% of the mean size). Their spread doesn't show this error, and how it's shared among the steps is unknown."], "members": [{"member": "HfN(100)", "rev-vdW-DF2": 9.47, "r²SCAN+rVV10": 10.38, "optB88-vdW": 8.89, "RPBE": 14.13}, {"member": "HfSi(210)", "rev-vdW-DF2": 9.26, "r²SCAN+rVV10": 10.62, "optB88-vdW": 8.93, "RPBE": 14.01}], "agreement": {"margin": 0.05, "all methods but RPBE": {"on_each_member's_sign": {"agree": 2, "disagree": 0}, "on_each_pair's_order": {"agree": 0, "disagree": 1}}, "all methods": {"on_each_member's_sign": {"agree": 2, "disagree": 0}, "on_each_pair's_order": {"agree": 0, "disagree": 1}}, "r²SCAN+rVV10 against rev-vdW-DF2": {"on_each_member's_sign": {"agree": 2, "disagree": 0}, "on_each_pair's_order": {"agree": 0, "disagree": 1}, "mean_difference": 1.13, "mean_absolute_difference_as_percent_of_the_mean_size": 12.1, "mean_absolute_difference_in_changes_between_members_as_percent_of_their_mean_size": 214.3}, "optB88-vdW against rev-vdW-DF2": {"on_each_member's_sign": {"agree": 2, "disagree": 0}, "on_each_pair's_order": {"agree": 0, "disagree": 0, "too_close_to_tell": 1}, "mean_difference": -0.455, "mean_absolute_difference_as_percent_of_the_mean_size": 4.9, "mean_absolute_difference_in_changes_between_members_as_percent_of_their_mean_size": 119.0}, "RPBE against rev-vdW-DF2": {"on_each_member's_sign": {"agree": 2, "disagree": 0}, "on_each_pair's_order": {"agree": 1, "disagree": 0}, "mean_difference": 4.71, "mean_absolute_difference_as_percent_of_the_mean_size": 50.2, "mean_absolute_difference_in_changes_between_members_as_percent_of_their_mean_size": 42.9}}}]}